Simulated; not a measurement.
{"formula": "Rb2Sr(CO3)2", "space_group": "R-3m", "property": "spin–orbit splittings at the band edges", "method": {"name": "r²SCAN with spin–orbit coupling", "program": "dft", "known_error": "In our tests on 11 semiconductors with no atom heavier than tellurium, r²SCAN's split-off energies were typically 5% under the measured ones (in Carrier and Wei, arXiv:cond-mat/0403409), while its gaps are usually too narrow, and its spin splittings have had only one test against measurement (Sakano et al., arXiv:1205.3005)."}, "notes": ["The bands, and so the gap, were made self-consistent with spin–orbit coupling, with no atom moved.", "The crystal has an inversion, which with time reversal keeps every level twofold, so no band's spins are split.", "The remaining notes are on the crystal's structure and ground state.", "The gap in r²SCAN is typically 20 to 30% too narrow, by our tests."], "values": {"r²SCAN_gap_without_the_coupling_eV": 4.77, "r²SCAN_gap_with_the_coupling_eV": 4.77, "valence_top_at": "Γ", "conduction_bottom_at": "Γ", "valence_spin_splitting_meV": 0, "valence_spin_splitting_coefficient_α_eV_Å": 0, "conduction_spin_splitting_meV": 0, "conduction_spin_splitting_coefficient_α_eV_Å": 0}, "structure": {"cell": {"a": 5.603, "c": 19.216}, "sites": [["Rb", "6c", 0, 0, 0.2073], ["Sr", "3a", 0, 0, 0], ["C", "6c", 0, 0, 0.4131], ["O", "18h", 0.1329, 0.8671, 0.5867]], "relaxed_in": "r²SCAN", "starting_structure": "a calculated one, made by putting other elements into a structure from the Materials Project or the Crystallography Open Database and relaxing it with the learned potential PET-OMat"}, "ground_state": {"method": "r²SCAN", "program": "dft", "energy_above_hull_meV_per_atom": 5, "magnetic_order": "none"}, "notes_on_the_results": {"notes": ["Without the coupling, neither edge is a threefold level that lies clear of the other bands, so no split-off energy is given."]}, "run_times": {"this_property": ["r²SCAN+SOC single point with band energies (11 atoms, 4×4×4 k-mesh, with a search for the band edges over many further k-points): 10 s on 16 vCPUs (Intel Xeon)."]}}